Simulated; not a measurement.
{"formula": "Li6HfZr2N6", "space_group": "P-31m", "property": "orbital make-up of the electronic states", "method": {"name": "r²SCAN, with Löwdin's projections of the states", "program": "our DFT code", "known_error": "In our tests on 61 crystals, our DFT code and VASP agreed within 0.05 eV on a centre and 1 point on a share nine times in ten, but another choice of orbitals often changes a share by 10 to 60% of itself, and typically moves a centre by 0.1 eV, or by 0.3 for an early metal's d and 0.7 for a metal's p."}, "notes": ["Our DFT code projects the states on free atoms' orbitals, made orthogonal by Löwdin's method, and our own script averages over energy, so counts and shares are approximate.", "A shell's centre is the mean energy of the middle 80% of its filled states, over all its element's atoms, and its marks are the means around their 10% and 90% points. Its count includes its share of the bonds, so a formally empty shell has one too.", "What a shell has below the lowest energy that is counted, as in the 2s bands of N, O and F, is left out, so its count can be short.", "Energies are from the valence-band top, and states are counted down to −12 eV. A shell may have gaps between its marks, so its centre is a mean and needn't be a level. Weight in a distant band can pull a mark far out, and the centre too.", "The shares of the highest filled and the lowest empty state are means over any states that are degenerate with them. Those within 0.3 eV can differ, since a flatter band nearby can outweigh that state.", "The rest of the states lies in shells that aren't named, such as most elements' outer s, or in no orbital, as between the atoms. Most metals' empty p shells aren't projected on, so their neighbours' counts and shares take in part of that weight.", "These states are calculated without spin–orbit coupling, which would split Hf 5d.", "The remaining notes are on the crystal's structure and ground state.", "The gap in r²SCAN is typically 20 to 30% too narrow, by our tests."], "values": {"filled_shells": {"Hf 5d": {"electrons_per_atom": 2.1, "centre_eV": -2.94, "lower_mark_eV": -4.0, "upper_mark_eV": -1.7}, "Zr 4d": {"electrons_per_atom": 2.1, "centre_eV": -2.93, "lower_mark_eV": -4.1, "upper_mark_eV": -1.6}, "N 2p": {"electrons_per_atom": 4.5, "centre_eV": -2.23, "lower_mark_eV": -3.8, "upper_mark_eV": -0.8}}, "shares_within_0.3_eV_of_the_valence_band_top_percent": {"N 2p": 94, "Zr 4d": 2, "Hf 5d": 1, "the rest": 3}, "shares_within_0.3_eV_of_the_conduction_band_bottom_percent": {"Zr 4d": 52, "N 2p": 21, "Hf 5d": 18, "the rest": 10}, "shares_of_the_highest_filled_state_percent": {"N 2p": 97, "the rest": 3}, "shares_of_the_lowest_empty_state_percent": {"Zr 4d": 54, "Hf 5d": 19, "N 2p": 18, "the rest": 9}}, "structure": {"cell": {"a": 5.659, "c": 5.426}, "sites": [["Li", "6k", 0.3331, 0, 0.384], ["Hf", "1a", 0, 0, 0], ["Zr", "2c", "1/3", "2/3", 0], ["N", "6k", 0.3312, 0, 0.7774]], "relaxed_in": "r²SCAN", "starting_structure": "a calculated one, made by putting other elements into a structure from the Materials Project or the Crystallography Open Database and relaxing it with the learned potential PET-OMat"}, "ground_state": {"method": "r²SCAN", "program": "our DFT code", "energy_above_hull_meV_per_atom": 1, "magnetic_order": "none"}, "run_times": {"this_property": ["Our DFT code, r²SCAN single point with density of states (15 atoms, 5×5×5 k-mesh, 1,440-point k-mesh for the density of states): 18 s on 16 vCPUs (Intel Xeon)."]}}